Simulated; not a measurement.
{"formula": "K2MgPd2O6", "space_group": "C2/m", "property": "electric field gradients and quadrupole couplings", "method": {"name": "r²SCAN", "program": "dft", "known_error": "In our tests on 74 crystals, 83 quadrupole couplings of various elements lay typically 10% from the measured ones, and within 25% four times in five, though small ones can be far off."}, "notes": ["The gradients are for atoms at rest. Vzz is the tensor's principal value of largest size. A coupling is the size of eQVzz/h, for the isotope's tabulated quadrupole moment Q (Stone, IAEA, INDC(NDS)-0833, 2021). A site's number counts its element's sites in the structure's order.", "The remaining notes are on the crystal's structure and ground state.", "In our tests on compounds of Rh, Ir, Pd, Pt or Au with oxygen or a halogen, the gap in r²SCAN was typically 30 to 50% narrower than HSE06's, which may itself be too wide."], "structure": {"cell": {"a": 5.273, "b": 9.204, "c": 6.347, "beta": 105.85}, "sites": [["K", "4g", 0, 0.1651, 0], ["Mg", "2c", 0, 0, 0.5], ["Pd", "4h", 0, 0.334, 0.5], ["O", "4i", 0.2858, 0, 0.3299], ["O", "8j", 0.2253, 0.1716, 0.6689]], "relaxed_in": "r²SCAN", "starting_structure": "a guess, made by putting other elements into another crystal's structure, and relaxing or resizing it with learned potentials"}, "values": {"sites": {"K": {"Vzz_1e21_V_per_m2": -5.13, "asymmetry": 0.02, "isotope": "39K", "quadrupole_coupling_size_MHz": 7.49, "highest_NQR_line_MHz": 3.74}, "Mg": {"Vzz_1e21_V_per_m2": 1.26, "asymmetry": 0.03, "Vzz_axis": "at 64° to its shortest bond (to O)", "isotope": "25Mg", "quadrupole_coupling_size_MHz": 6.05, "highest_NQR_line_MHz": 1.81}, "Pd": {"Vzz_1e21_V_per_m2": null}, "O1": {"Vzz_1e21_V_per_m2": -12.5, "asymmetry": 0.4, "isotope": "17O", "quadrupole_coupling_size_MHz": 7.73, "highest_NQR_line_MHz": 2.25}, "O2": {"Vzz_1e21_V_per_m2": -12.8, "asymmetry": 0.4, "isotope": "17O", "quadrupole_coupling_size_MHz": 7.94, "highest_NQR_line_MHz": 2.31}}}, "ground_state": {"method": "r²SCAN", "program": "dft", "energy_above_hull_meV_per_atom": 0, "magnetic_order": "none"}, "notes_on_the_results": {"notes": ["In 10²¹ V/m², Vzz comes out as −1.26 (asymmetry 0.20) at Pd. That isn't given as a value, since it's what is left of large parts that cancel, on which our codes have disagreed."]}, "run_times": {"this_property": ["r²SCAN single point with electric field gradients (11 atoms, 240 k-points): 19 s on 4 vCPUs (Intel Xeon)."]}}